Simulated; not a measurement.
{"formula": "Sr2CaMoO6", "space_group": "P2_1/c", "property": "shifts of the vibrations at Γ with pressure", "method": {"name": "harmonic modes at Γ, from force constants by perturbation theory in r²SCAN, in cells with 2% less and more volume, with the shape and atoms relaxed", "program": "The DFT code, with our own scripts for the modes and their slopes", "known_error": "In our tests on 14 insulators without moments, half of 62 measured slopes, all under 10 cm⁻¹ per GPa, were met within 0.4, and nine in ten within 1.1."}, "notes": ["A Grüneisen parameter is −d ln ν/d ln V, and a slope is that times the frequency over the bulk modulus, both at zero pressure and 0 K.", "In our tests, two codes' Grüneisen parameters differed by up to 0.15 for lines above 170 cm⁻¹, and mostly by up to 0.4 for those from 90 to 150, and none under 90 was compared. For a line near 90 cm⁻¹ that pressure softens fast, they were −5.9 and −4.4.", "Polar modes are taken at their transverse frequencies.", "The cell's angles change too, so the axes' changes needn't add up to the volume's.", "The remaining notes are on the crystal's structure and ground state.", "The gap in r²SCAN is typically 20 to 30% too narrow, by our tests."], "structure": {"cell": {"a": 5.749, "b": 5.871, "c": 9.979, "beta": 124.98}, "sites": [["Sr", "4e", 0.2583, 0.044, 0.7486], ["Ca", "2a", 0, 0, 0], ["Mo", "2d", 0.5, 0, 0.5], ["O", "4e", 0.191, 0.0268, 0.2733], ["O", "4e", 0.2714, 0.687, 0.04], ["O", "4e", 0.3644, 0.2322, 0.0475]], "relaxed_in": "r²SCAN", "starting_structure": "a measured one from the Crystallography Open Database"}, "values": {"highest_mode_slope_cm-1_per_GPa": 5.9, "highest_mode_gruneisen_parameter": 0.94, "least_gruneisen_parameter_of_modes_from_50_cm-1": 0.39, "modes": [{"frequency_cm-1": 85, "symmetry": "Au", "allowed_in": "infrared", "gruneisen_parameter": 1.3, "slope_cm-1_per_GPa": 0.9, "kinetic_energy_and_motion": "Sr 64%, Mo 18%, O 16%"}, {"frequency_cm-1": 95, "symmetry": "Bu", "allowed_in": "infrared", "gruneisen_parameter": 1.5, "slope_cm-1_per_GPa": 1.1, "kinetic_energy_and_motion": "Sr 82%"}, {"frequency_cm-1": 97, "symmetry": "Au", "allowed_in": "infrared", "gruneisen_parameter": 1.8, "slope_cm-1_per_GPa": 1.4, "kinetic_energy_and_motion": "Sr 83%"}, {"frequency_cm-1": 106, "symmetry": "Ag", "allowed_in": "Raman", "gruneisen_parameter": 1.4, "slope_cm-1_per_GPa": 1.2, "kinetic_energy_and_motion": "Sr 86%"}, {"frequency_cm-1": 111, "symmetry": "Ag", "allowed_in": "Raman", "gruneisen_parameter": 2.4, "slope_cm-1_per_GPa": 2.1, "kinetic_energy_and_motion": "Sr 55%, O 45%"}, {"frequency_cm-1": 111, "symmetry": "Bg", "allowed_in": "Raman", "gruneisen_parameter": 1.4, "slope_cm-1_per_GPa": 1.2, "kinetic_energy_and_motion": "Sr 88%"}, {"frequency_cm-1": 115, "symmetry": "Bu", "allowed_in": "infrared", "gruneisen_parameter": 2.6, "slope_cm-1_per_GPa": 2.4, "kinetic_energy_and_motion": "O 49%, Mo 25%, Sr 19%; shifts MoO₆ groups"}, {"frequency_cm-1": 125, "symmetry": "Ag", "allowed_in": "Raman", "gruneisen_parameter": 2.4, "slope_cm-1_per_GPa": 2.4, "kinetic_energy_and_motion": "Sr 92%"}, {"frequency_cm-1": 134, "symmetry": "Au", "allowed_in": "infrared", "gruneisen_parameter": 1.6, "slope_cm-1_per_GPa": 1.7, "kinetic_energy_and_motion": "O 31%, Sr 28%, Mo 26%"}, {"frequency_cm-1": 138, "symmetry": "Bg", "allowed_in": "Raman", "gruneisen_parameter": 1.9, "slope_cm-1_per_GPa": 2.1, "kinetic_energy_and_motion": "Sr 89%"}, {"frequency_cm-1": 143, "symmetry": "Bu", "allowed_in": "infrared", "gruneisen_parameter": 1.9, "slope_cm-1_per_GPa": 2.2, "kinetic_energy_and_motion": "Sr 36%, Mo 30%, Ca 17%"}, {"frequency_cm-1": 147, "symmetry": "Au", "allowed_in": "infrared", "gruneisen_parameter": 0.7, "slope_cm-1_per_GPa": 0.8, "kinetic_energy_and_motion": "Mo 49%, O 27%, Ca 15%; shifts MoO₆ groups"}, {"frequency_cm-1": 151, "symmetry": "Bg", "allowed_in": "Raman", "gruneisen_parameter": 2.0, "slope_cm-1_per_GPa": 2.4, "kinetic_energy_and_motion": "Sr 79%, O 21%"}, {"frequency_cm-1": 152, "symmetry": "Bu", "allowed_in": "infrared", "gruneisen_parameter": 2.2, "slope_cm-1_per_GPa": 2.7, "kinetic_energy_and_motion": "Sr 46%, O 34%"}, {"frequency_cm-1": 157, "symmetry": "Bg", "allowed_in": "Raman", "gruneisen_parameter": 1.1, "slope_cm-1_per_GPa": 1.4, "kinetic_energy_and_motion": "O 88%; turns MoO₆ groups"}, {"frequency_cm-1": 159, "symmetry": "Au", "allowed_in": "infrared", "gruneisen_parameter": 2.2, "slope_cm-1_per_GPa": 2.8, "kinetic_energy_and_motion": "Sr 50%, O 25%, Mo 19%"}, {"frequency_cm-1": 175, "symmetry": "Bg", "allowed_in": "Raman", "gruneisen_parameter": 1.08, "slope_cm-1_per_GPa": 1.5, "kinetic_energy_and_motion": "O 85%; turns MoO₆ groups"}, {"frequency_cm-1": 178, "symmetry": "Ag", "allowed_in": "Raman", "gruneisen_parameter": 1.75, "slope_cm-1_per_GPa": 2.5, "kinetic_energy_and_motion": "Sr 53%, O 47%"}, {"frequency_cm-1": 203, "symmetry": "Au", "allowed_in": "infrared", "gruneisen_parameter": 0.78, "slope_cm-1_per_GPa": 1.3, "kinetic_energy_and_motion": "O 62%, Ca 30%; bends MoO₆ groups"}, {"frequency_cm-1": 208, "symmetry": "Ag", "allowed_in": "Raman", "gruneisen_parameter": 1.12, "slope_cm-1_per_GPa": 1.8, "kinetic_energy_and_motion": "O 92%; turns MoO₆ groups"}, {"frequency_cm-1": 217, "symmetry": "Au", "allowed_in": "infrared", "gruneisen_parameter": 1.07, "slope_cm-1_per_GPa": 1.8, "kinetic_energy_and_motion": "O 50%, Ca 37%"}, {"frequency_cm-1": 225, "symmetry": "Bu", "allowed_in": "infrared", "gruneisen_parameter": 1.05, "slope_cm-1_per_GPa": 1.9, "kinetic_energy_and_motion": "O 68%, Ca 26%; bends MoO₆ groups"}, {"frequency_cm-1": 233, "symmetry": "Bu", "allowed_in": "infrared", "gruneisen_parameter": 1.19, "slope_cm-1_per_GPa": 2.2, "kinetic_energy_and_motion": "Ca 45%, O 44%"}, {"frequency_cm-1": 234, "symmetry": "Au", "allowed_in": "infrared", "gruneisen_parameter": 0.76, "slope_cm-1_per_GPa": 1.4, "kinetic_energy_and_motion": "O 85%; bends MoO₆ groups"}, {"frequency_cm-1": 250, "symmetry": "Bu", "allowed_in": "infrared", "gruneisen_parameter": 1.45, "slope_cm-1_per_GPa": 2.9, "kinetic_energy_and_motion": "Ca 50%, O 35%"}, {"frequency_cm-1": 252, "symmetry": "Bg", "allowed_in": "Raman", "gruneisen_parameter": 2.17, "slope_cm-1_per_GPa": 4.3, "kinetic_energy_and_motion": "O 86%; turns MoO₆ groups"}, {"frequency_cm-1": 254, "symmetry": "Ag", "allowed_in": "Raman", "gruneisen_parameter": 2.02, "slope_cm-1_per_GPa": 4.1, "kinetic_energy_and_motion": "O 95%; turns MoO₆ groups"}, {"frequency_cm-1": 262, "symmetry": "Au", "allowed_in": "infrared", "gruneisen_parameter": 2.09, "slope_cm-1_per_GPa": 4.3, "kinetic_energy_and_motion": "Ca 49%, O 44%"}, {"frequency_cm-1": 266, "symmetry": "Bu", "allowed_in": "infrared", "gruneisen_parameter": 1.26, "slope_cm-1_per_GPa": 2.7, "kinetic_energy_and_motion": "O 63%, Ca 18%; bends MoO₆ groups"}, {"frequency_cm-1": 272, "symmetry": "Bu", "allowed_in": "infrared", "gruneisen_parameter": 1.37, "slope_cm-1_per_GPa": 2.9, "kinetic_energy_and_motion": "O 57%, Ca 29%; bends MoO₆ groups"}, {"frequency_cm-1": 278, "symmetry": "Au", "allowed_in": "infrared", "gruneisen_parameter": 2.06, "slope_cm-1_per_GPa": 4.5, "kinetic_energy_and_motion": "Ca 54%, O 32%"}, {"frequency_cm-1": 298, "symmetry": "Au", "allowed_in": "infrared", "gruneisen_parameter": 2.14, "slope_cm-1_per_GPa": 5.1, "kinetic_energy_and_motion": "O 73%, Ca 19%; bends MoO₆ groups"}, {"frequency_cm-1": 326, "symmetry": "Bu", "allowed_in": "infrared", "gruneisen_parameter": 2.07, "slope_cm-1_per_GPa": 5.4, "kinetic_energy_and_motion": "O 74%, Ca 23%; bends MoO₆ groups"}, {"frequency_cm-1": 338, "symmetry": "Au", "allowed_in": "infrared", "gruneisen_parameter": 0.8, "slope_cm-1_per_GPa": 2.1, "kinetic_energy_and_motion": "Mo 48%, O 29%, Ca 23%; bends MoO₆ groups"}, {"frequency_cm-1": 352, "symmetry": "Bu", "allowed_in": "infrared", "gruneisen_parameter": 1.13, "slope_cm-1_per_GPa": 3.2, "kinetic_energy_and_motion": "Mo 42%, O 33%, Ca 25%"}, {"frequency_cm-1": 357, "symmetry": "Bu", "allowed_in": "infrared", "gruneisen_parameter": 1.11, "slope_cm-1_per_GPa": 3.1, "kinetic_energy_and_motion": "Mo 39%, O 38%, Ca 21%; bends MoO₆ groups"}, {"frequency_cm-1": 390, "symmetry": "Ag", "allowed_in": "Raman", "gruneisen_parameter": 0.42, "slope_cm-1_per_GPa": 1.3, "kinetic_energy_and_motion": "O 100%; bends MoO₆ groups"}, {"frequency_cm-1": 395, "symmetry": "Bu", "allowed_in": "infrared", "gruneisen_parameter": 0.39, "slope_cm-1_per_GPa": 1.2, "kinetic_energy_and_motion": "O 56%, Mo 27%; bends MoO₆ groups"}, {"frequency_cm-1": 400, "symmetry": "Au", "allowed_in": "infrared", "gruneisen_parameter": 0.82, "slope_cm-1_per_GPa": 2.6, "kinetic_energy_and_motion": "O 53%, Mo 28%, Ca 16%; bends MoO₆ groups"}, {"frequency_cm-1": 407, "symmetry": "Bg", "allowed_in": "Raman", "gruneisen_parameter": 0.68, "slope_cm-1_per_GPa": 2.2, "kinetic_energy_and_motion": "O 99%; bends MoO₆ groups"}, {"frequency_cm-1": 433, "symmetry": "Bg", "allowed_in": "Raman", "gruneisen_parameter": 0.6, "slope_cm-1_per_GPa": 2.1, "kinetic_energy_and_motion": "O 100%; bends MoO₆ groups"}, {"frequency_cm-1": 436, "symmetry": "Ag", "allowed_in": "Raman", "gruneisen_parameter": 0.76, "slope_cm-1_per_GPa": 2.6, "kinetic_energy_and_motion": "O 100%; bends MoO₆ groups"}, {"frequency_cm-1": 440, "symmetry": "Ag", "allowed_in": "Raman", "gruneisen_parameter": 0.76, "slope_cm-1_per_GPa": 2.6, "kinetic_energy_and_motion": "O 100%; bends MoO₆ groups"}, {"frequency_cm-1": 446, "symmetry": "Au", "allowed_in": "infrared", "gruneisen_parameter": 1.03, "slope_cm-1_per_GPa": 3.7, "kinetic_energy_and_motion": "O 77%; bends MoO₆ groups"}, {"frequency_cm-1": 461, "symmetry": "Bg", "allowed_in": "Raman", "gruneisen_parameter": 0.8, "slope_cm-1_per_GPa": 2.9, "kinetic_energy_and_motion": "O 100%; bends MoO₆ groups"}, {"frequency_cm-1": 532, "symmetry": "Bu", "allowed_in": "infrared", "gruneisen_parameter": 1.52, "slope_cm-1_per_GPa": 6.4, "kinetic_energy_and_motion": "O 93%; stretches Mo–O antisymmetrically"}, {"frequency_cm-1": 537, "symmetry": "Au", "allowed_in": "infrared", "gruneisen_parameter": 1.43, "slope_cm-1_per_GPa": 6.1, "kinetic_energy_and_motion": "O 94%; stretches Mo–O antisymmetrically"}, {"frequency_cm-1": 537, "symmetry": "Ag", "allowed_in": "Raman", "gruneisen_parameter": 1.7, "slope_cm-1_per_GPa": 7.2, "kinetic_energy_and_motion": "O 100%; stretches Mo–O antisymmetrically"}, {"frequency_cm-1": 548, "symmetry": "Bg", "allowed_in": "Raman", "gruneisen_parameter": 1.59, "slope_cm-1_per_GPa": 6.9, "kinetic_energy_and_motion": "O 100%; stretches Mo–O antisymmetrically"}, {"frequency_cm-1": 551, "symmetry": "Bu", "allowed_in": "infrared", "gruneisen_parameter": 1.51, "slope_cm-1_per_GPa": 6.6, "kinetic_energy_and_motion": "O 95%; stretches Mo–O antisymmetrically"}, {"frequency_cm-1": 552, "symmetry": "Ag", "allowed_in": "Raman", "gruneisen_parameter": 1.6, "slope_cm-1_per_GPa": 7.0, "kinetic_energy_and_motion": "O 100%; stretches Mo–O antisymmetrically"}, {"frequency_cm-1": 556, "symmetry": "Au", "allowed_in": "infrared", "gruneisen_parameter": 1.4, "slope_cm-1_per_GPa": 6.2, "kinetic_energy_and_motion": "O 92%; stretches Mo–O antisymmetrically"}, {"frequency_cm-1": 560, "symmetry": "Bu", "allowed_in": "infrared", "gruneisen_parameter": 1.34, "slope_cm-1_per_GPa": 5.9, "kinetic_energy_and_motion": "O 93%; stretches Mo–O antisymmetrically"}, {"frequency_cm-1": 598, "symmetry": "Au", "allowed_in": "infrared", "gruneisen_parameter": 1.18, "slope_cm-1_per_GPa": 5.6, "kinetic_energy_and_motion": "O 82%, Mo 17%; stretches Mo–O antisymmetrically"}, {"frequency_cm-1": 667, "symmetry": "Bg", "allowed_in": "Raman", "gruneisen_parameter": 1.23, "slope_cm-1_per_GPa": 6.5, "kinetic_energy_and_motion": "O 99%; stretches Mo–O antisymmetrically"}, {"frequency_cm-1": 780, "symmetry": "Bg", "allowed_in": "Raman", "gruneisen_parameter": 0.94, "slope_cm-1_per_GPa": 5.8, "kinetic_energy_and_motion": "O 100%; stretches Mo–O symmetrically"}, {"frequency_cm-1": 785, "symmetry": "Ag", "allowed_in": "Raman", "gruneisen_parameter": 0.94, "slope_cm-1_per_GPa": 5.9, "kinetic_energy_and_motion": "O 100%; stretches Mo–O symmetrically"}], "bulk_modulus_GPa": 126, "percent_change_of_axes_for_1_percent_of_volume": {"a": 0.3, "b": 0.36, "c": 0.31}}, "ground_state": {"method": "r²SCAN", "program": "dft", "energy_above_hull_meV_per_atom": 0, "magnetic_order": "none"}, "notes_on_the_results": {"notes": ["A separate calculation of its harmonic spectrum, by frozen waves, found no imaginary mode at its own wavevectors."]}, "run_times": {"this_property": ["r²SCAN relaxation in a fixed cell, 9 runs (20 atoms, 150 k-points): from 10 s (1 step) to 24 s (4 steps) on 16 vCPUs (AMD EPYC), summing to 2.7 min.", "r²SCAN DFPT Γ-point phonons with their ground state, 3 runs (20 atoms, 60 k-points): 41 to 95 s each on 16 vCPUs, summing to 3.6 min.", "Together these used 1.7 vCPU-hours."]}}